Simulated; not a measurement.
{"formula": "Zn3GaAlSe6", "space_group": "R3", "property": "point defect", "of": {"defect": "Li on Zn's site"}, "method": {"name": "r²SCAN supercell at one k-point, searched from several starting structures in PBEsol, corrected for its size, and set against HSE06's band edges", "program": "VASP 6.6.1, with our DFT code for the band edges and the permittivity, and pydefect 0.10.1 for the correction", "known_error": "Twenty-four acceptors' levels were 0.26 eV from measured ones on average, and mostly too deep, and localised holes were up to 0.8 eV too deep; formation energies were 0.5 eV off for Schottky and Frenkel pairs, nearly all in halides, and a like calculation of neutral oxygen vacancies was 0.8 eV off."}, "notes": ["Charges from +1 to −1 were calculated, in a supercell of 55 atoms whose images lie 10.2 Å apart. There, at one mean-value k-point, away from Γ, VASP relaxed nine defect structures with PBEsol, and then, with r²SCAN, the best at each charge that the defect held. A relaxation stops, often at its first step in the second functional, once it is predicted to gain under 4 meV more in the first or 8 meV in the second, and that gain is counted. One that runs out of steps may have up to 50 meV left. The size correction (after Kumagai and Oba) uses a static permittivity of 9.0 to 9.7 by axis.", "The remaining notes are on the crystal's structure and ground state.", "The gap in r²SCAN is typically 20 to 30% too narrow, by our tests."], "caution": "Some of these results are doubtful; see the notes after them.", "structure": {"cell": {"a": 6.867, "c": 19.354}, "sites": [["Zn", "9b", 0.0057, 0.3154, 0], ["Ga", "3a", 0, 0, 0.1647], ["Al", "3a", 0, 0, 0.5006], ["Se", "3a", 0, 0, 0.2907], ["Se", "3a", 0, 0, 0.6261], ["Se", "3a", 0, 0, 0.9478], ["Se", "9b", 0.0005, 0.3363, 0.127]], "relaxed_in": "r²SCAN", "starting_structure": "a calculated one, made by putting other elements into a structure from the Materials Project or the Crystallography Open Database and relaxing it with the learned potential PET-OMat"}, "values": {"host_band_gap_eV": 2.58, "stable_charges": [0, -1], "further_charges_may_be_stable": true, "transition_levels": [{"charges": "0/-1", "above_valence_band_eV": 0.83, "below_conduction_band_eV": 1.75, "kind": "hole localised at the defect"}], "formation_energy_with_fermi_level_at_valence_band_top_eV": {"+1": 1.54, "0": 0.7, "-1": 1.54}, "formation_energy_with_fermi_level_in_mid_gap_eV": 0.25, "growth_for_these_energies": {"favours_the_defect": "most", "chemical_potentials_from_elements_at_0_K_eV": {"Li": -2.44, "Zn": -1.7}, "in_equilibrium_with": ["the phases into which the crystal would decompose, in its place", "elemental Se", "solid ZnSe from the Materials Project", "solid ZnAl₂Se₄ from the Materials Project", "solid LiAlSe₂ from the Materials Project"]}, "unpaired_electrons": {"0": 1, "-1": 0}, "capture_of_a_carrier": {"charge_before": 0, "captures": "electron", "zero_phonon_line_eV": 1.75, "relaxation_energy_eV": 0.45, "mean_phonon_energy_meV": 25, "huang_rhys_factor": 17.7, "classical_barrier_to_nonradiative_capture_eV": 0.94, "emission_peak_if_radiative_eV": 1.3, "emission_width_at_300_K_eV": 0.37}}, "ground_state": {"method": "r²SCAN", "program": "our DFT code", "energy_above_hull_meV_per_atom": 22, "magnetic_order": "none"}, "notes_on_the_results": {"notes": ["Aligned by the mean electrostatic potential, HSE06's valence-band top lies 0.32 eV below r²SCAN's, and its conduction-band bottom 0.18 eV above r²SCAN's, whose gap is 2.09 eV with the supercell's settings. Unless it is said below, a deep level stays put while those edges move, so its depth changes by that edge's shift.", "At the level (0/−1) the hole is localised on a single Se (one with 1 Li and 2 Zn neighbours). Its energy is taken from the orbital that it empties, in the distorted cell with that orbital filled, since r²SCAN would spread it out, and moves with the valence-band top from r²SCAN to HSE06. It isn't known whether the defect can turn positive, since no starting structure put a second hole into the first one's distortion.", "At a charge of −1, it has 4 Se at 2.42 to 2.55 Å, where Zn had 4 Se at 2.37 to 2.52 Å. At a charge of 0 the defect has the localised hole. 69% of its orbital is on one Se, with 7% on another Se nearby. The first Se's 2 bonds to Zn, of 2.33 Å, lengthen by 0.07 Å, and its bond to Li, of 2.42 Å, lengthens by 0.06 Å. The Se moves 0.39 Å relative to those neighbours.", "These energies put the crystal 22 meV per atom above its competing phases of other formulas, which is within the functional's error, so it is taken as level with them, which narrows the chemical potentials' range or fixes them.", "At a charge of 0 the defect can capture an electron from the conduction-band bottom, which frees 1.75 eV. The atoms then move, by 4.5 amu^½ Å in mass-weighted distance, and give 0.45 eV to phonons, so the emission peaks at 1.30 eV. Of that relaxation, 0.11 eV is the correction for the cell's size, mostly for the ions' polarisation beyond it. The motion and its forces are only those within the cell. By the forces that set off that motion, the phonons' mean energy is 25 meV, and so the Huang–Rhys factor is 18. That makes the band 0.25 eV wide at half its height in the cold, and 0.37 eV at 300 K. The two states' parabolas cross 0.94 eV up, which is the classical barrier to capture without light. Any error in HSE06's gap passes into these energies. Stiff modes rule the phonons' mean energy, so the Huang–Rhys factor is a lower bound. In our tests in GaN, this method's emission peaks were 0.15 to 0.9 eV too low.", "With the Fermi level less than 1.04 eV below the conduction-band bottom its energy is below zero, so it would form until it had pushed the Fermi level back.", "Only the nearest neighbours are listed, so longer bonds may be left out. HSE06 often makes so wide a gap too narrow, by a few tenths of an eV or, in the widest, by over 2 eV, so levels may lie further from one edge or both than is given, and one just inside the true gap may be missed. The edges' error also passes into the formation energies of charged states, and of those with a shallow or localised carrier."]}, "run_times": {"this_property": ["Our DFT code, r²SCAN single point (11 atoms, 50 k-points): 6 s on 4 vCPUs (AMD EPYC).", "Our DFT code, HSE06 single point with band energies (11 atoms, 50 k-points, bands at 2 k-points): 2.1 min on 16 vCPUs (Intel Xeon).", "Our DFT code, r²SCAN single point with band energies (11 atoms, 81 k-points, bands at 4 k-points): 8 s on 4 vCPUs (AMD EPYC).", "Our DFT code, r²SCAN DFPT Γ-point phonons, permittivity and Born charges with their ground state (11 atoms, 4×4×4 k-mesh, further k-points of its own for the field's response): 84 s on 16 vCPUs (AMD EPYC).", "pydefect, finite-size charge corrections, 15 runs: 2 to 4 s each on 4 vCPUs, summing to 36 s.", "Its runs, timed or not, include those on the perfect crystal, and any on an element, but not those behind its hull of competing phases."]}}